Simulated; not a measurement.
{"formula": "VSbO5", "space_group": "C2/c", "property": "effective masses", "method": {"name": "r²SCAN without spin–orbit coupling or phonons, as the bare bands' conductivity masses, averaged over each edge's carriers at 300 K", "program": "The DFT code and BoltzTraP2 26.3.1", "known_error": "We have no test on bands as narrow as its holes', whose masses depend strongly on the functional, and whose real carriers often hop as small polarons, while in our tests the electrons' masses of 12 semiconductors were 8% off HSE06's."}, "notes": ["A carrier's mass is the harmonic mean over directions.", "The distance to the next band is the least at one k-point, among the states within 0.1 eV of the edge.", "Coordinates of k are in the reciprocal axes of the conventional cell.", "The remaining notes are on the crystal's structure and ground state.", "In our tests on thirteen oxides of pentavalent V, the gap in r²SCAN was from 13% narrower than the measured one to 30% wider, and more often wider."], "structure": {"cell": {"a": 7.085, "b": 8.637, "c": 7.204, "beta": 113.9}, "sites": [["V", "4e", 0, 0.3366, 0.25], ["Sb", "4a", 0, 0, 0], ["O", "4e", 0, 0.9219, 0.25], ["O", "8f", 0.0769, 0.2147, 0.1091], ["O", "8f", 0.202, 0.4481, 0.406]], "relaxed_in": "r²SCAN", "starting_structure": "a calculated one, made by putting other elements into a structure from the Materials Project or the Crystallography Open Database and relaxing it with the learned potential PET-OMat"}, "values": {"electron_mass_mₑ": 1.3, "electron_masses_by_direction_mₑ": {"at 6° from c": 1.1, "along b": 1.2, "at 6° from the normal to the bc plane": 1.9}, "electron_density_of_states_mass_mₑ": 1.4, "effective_density_of_conduction_states_at_300_K_per_cm3": 4e+19, "conduction_bottom_at": "zone-boundary point k = (0, 1, 0)", "distance_to_the_next_conduction_band_eV": 1.03, "hole_mass_mₑ": 4.7, "hole_masses_by_direction_mₑ": {"at 5° from c": 2.6, "along b": 7.3, "at 5° from the normal to the bc plane": 8.4}, "hole_density_of_states_mass_mₑ": 4.8, "effective_density_of_valence_states_at_300_K_per_cm3": 2.6e+20, "valence_top_at": "zone-boundary point k = (0, 1, 0)", "distance_to_the_next_valence_band_eV": 0.31}, "ground_state": {"method": "r²SCAN", "program": "dft", "energy_above_hull_meV_per_atom": 0, "magnetic_order": "none"}, "run_times": {"this_property": ["r²SCAN single point with band energies, 5 runs (14 atoms, 48 k-points): from 7 s (bands at 86 k-points) to 19 s (bands at 320 k-points) on 16 vCPUs (AMD EPYC), summing to 51 s.", "BoltzTraP2, band interpolation and Boltzmann transport (14 atoms, 5 bands, 445 irreducible k-points): 7 s on 4 vCPUs (AMD EPYC).", "Together these used 14 vCPU-minutes."]}}